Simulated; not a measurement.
{"material": "LaGe on F-terminated diamond(001)", "family": "contacts to diamond", "design": {"semiconductor": "diamond", "face": "(001)", "contact": "LaGe", "termination": "F"}, "name": "LaGe on F-terminated diamond(001)", "semiconductor": "diamond", "semiconductor_face": "(001)", "contact": "LaGe", "contact_structure": "relaxed from COD 7222537", "contact_space_group": "Cmcm", "spin": "none, so any magnetic order is left out", "terminating_element": "F", "segregated_element": null, "method": "Periodic cells of alternating semiconductor and contact, each with two interfaces and its own orientation of the contact, which takes the strain. The learned potential PET-MAD chose each cell's endings and arrangement. Our DFT code then relaxed all but the semiconductor's middle in r²SCAN (PAW, 480 eV). A barrier joins r²SCAN's Fermi level to the bulk's HSE06 band edges through the electrostatic potential in that middle, with spin–orbit coupling in the valence edge. It and the interface energy are means of the cell's two interfaces. The interface energy is against the bulk semiconductor and the strained contact, whose strain energy is the learned potential's, at the chemical potentials given, which are in the middle of any range that is left free, and against the pure element for any added atoms. That with no reservoir has each cell at the potentials that favour it least, of those that the two crystals allow. A relaxation has settled once its forces are under 0.12 eV/Å and the next step promises under 0.03 eV, or once they are under 0.35 eV/Å and two steps have gained under 0.03 eV.", "check_against_measurements": {"summary": "This method failed its comparison with measurements on such contacts. Against published hole barriers of 38 contacts on bare or terminated diamond, it was 0.62 eV off (root mean square), and 0.31 eV too high on average. The difference between two contacts or terminations was 0.66 eV off, which ties with the 0.67 eV of predicting none. Compounds and interface energies are unchecked. That comparison came before terminated faces were made to keep their order, and a rerun of most of those cases was no better. The calculated gap is 5.30 eV, against a measured 5.47 (as quoted by Baumann and Nemanich, Journal of Applied Physics 83, 2072, 1998). So these values are this method's, and aren't known to be a real contact's.", "properties": {}}, "notes": ["with one cell, the barrier is that of the arrangement found, and another search could give a different one", "the interface energy includes the added atoms' binding, against their own gas or crystal, so it can be negative", "every interface is clean and at 0 K; the search lets the outer 3 to 4 Å of each crystal mix, which for a reactive metal can take up most or all of the contact, as that may be only 11 Å thick", "the search is short and can miss the lowest arrangement, and the barriers have no image lowering or band bending", "the k-mesh is shifted to leave out the zone's centre, so states at a band's very edge aren't sampled; a negative barrier means that the Fermi level lies in the band, and its size is rough", "VASP supplied the band edges' small steps from the k-mesh to the true extrema, and the spin–orbit shift", "each face has one terminating atom for each of its outer atoms, and the search favoured arrangements that keep that layer on it under the contact"], "caution": "Some of these results are doubtful; see the notes after them.", "electron_barrier_eV": 0.27, "hole_barrier_eV": 5.02, "hse06_band_gap_eV": 5.3, "interface_energy_J_per_m2": -3.17, "interface_energy_with_no_reservoir_J_per_m2": -3.17, "values_are": "means over the cells", "cells_without_a_result": 0, "barrier_standard_error_eV": 0.23, "barrier_standard_error_is": "from the 0.23 eV by which such a contact's cells usually scatter", "chemical_potentials_against_the_elements_eV": {"C": 0.0, "La": -0.95, "Ge": -0.95}, "cells": [{"contact_face": "(110)", "contact_strains_percent": [5.1, -2.5], "area_angstrom2": 50.7, "formula": "C152F16Ge12La12", "electron_barrier_eV": 0.27, "hole_barrier_eV": 5.02, "interface_energy_J_per_m2": -3.17, "k_mesh": [4, 4, 1], "largest_force_eV_per_angstrom": 0.222, "relaxation_settled": true, "thickest_mixed_layer_angstrom": 0.0, "contact_atoms": 24, "contact_atoms_over_3.6_angstrom_from_the_semiconductors": 24, "structure_from_the_learned_potential": {"lattice_angstrom": [[5.035, 5.035, 0.0], [-5.035, 5.035, 0.0], [-0.793, -1.736, 34.285]], "species": ["La", "Ge", "Ge", "Ge", "Ge", "La", "La", "F", "F", "F", "F", "F", "F", "F", "F", "C", "C", "C", "C", "C", "C", "C", "C", "C", "C", "C", "C", "C", "C", "C", "C", "C", "C", "C", "C", "C", "C", "C", "C", "C", "C", "C", "C", "C", "C", "C", "C", "C", "C", "C", "C", "C", "C", "C", "C", "C", "C", "C", "C", "C", "C", "C", "C", "C", "C", "C", "C", "C", "C", "C", "C", "C", "C", "C", "C", "C", "C", "C", "C", "C", "C", "C", "C", "C", "C", "C", "C", "C", "C", "C", "C", "C", "C", "C", "C", "C", "C", "C", "C", "C", "C", "C", "C", "C", "C", "C", "C", "C", "C", "C", "C", "C", "C", "C", "C", "C", "C", "C", "C", "C", "C", "C", "C", "C", "C", "C", "C", "C", "C", "C", "C", "C", "C", "C", "C", "C", "C", "C", "C", "C", "C", "C", "C", "C", "C", "C", "C", "C", "C", "C", "C", "C", "C", "C", "C", "C", "C", "C", "C", "C", "C", "C", "C", "C", "C", "C", "C", "F", "F", "F", "F", "F", "F", "F", "F", "La", "La", "Ge", "Ge", "Ge", "Ge", "La", "La", "La", "La", "Ge", "Ge", "Ge", "Ge", "La", "La", "La"], "cartesian_positions_angstrom": [[-2.395, 6.199, -13.756], [-2.281, 3.007, -13.132], [0.801, 6.094, -13.126], [2.436, 4.047, -12.739], [-0.243, 1.367, -12.726], [0.084, 8.746, -11.385], [-0.018, 3.825, -11.153], [3.781, 5.017, -9.242], [-1.246, 7.553, -9.242], [-3.768, 5.032, -9.241], [1.277, 7.549, -9.236], [-1.267, 2.51, -9.225], [1.261, 2.506, -9.224], [1.269, 5.059, -9.21], [-1.267, 5.062, -9.228], [3.779, 4.576, -7.919], [-1.256, 8.004, -7.916], [-3.776, 4.584, -7.915], [1.26, 8.009, -7.911], [1.254, 2.97, -7.904], [1.259, 4.581, -7.896], [-1.262, 2.972, -7.908], [-1.261, 4.589, -7.901], [2.518, 2.586, -7.14], [2.52, 4.966, -7.14], [-0.001, 9.997, -7.143], [0.002, 7.622, -7.14], [-2.517, 2.587, -7.138], [-0.005, 2.586, -7.133], [-2.518, 4.965, -7.137], [-0.001, 4.965, -7.128], [2.519, 6.294, -6.319], [-0.001, 1.254, -6.315], [-2.519, 6.29, -6.316], [0.002, 6.293, -6.312], [2.521, 3.78, -6.15], [0.001, 8.811, -6.152], [-0.001, 3.776, -6.144], [-2.518, 3.778, -6.151], [3.774, 6.295, -5.388], [-3.778, 6.291, -5.388], [-1.261, 6.293, -5.388], [1.26, 6.292, -5.388], [1.262, 3.778, -5.293], [-1.255, 8.812, -5.294], [-1.26, 3.776, -5.289], [1.261, 8.812, -5.292], [1.261, 5.045, -4.449], [3.778, 5.044, -4.45], [-3.778, 5.045, -4.449], [-1.261, 5.043, -4.45], [-1.259, 2.508, -4.448], [-1.261, 7.544, -4.452], [1.259, 2.507, -4.451], [1.26, 7.542, -4.452], [0.0, 0.0, -3.561], [0.0, 2.518, -3.561], [-2.518, 2.518, -3.561], [-2.518, 5.036, -3.561], [2.518, 2.518, -3.561], [2.518, 5.036, -3.561], [0.0, 5.036, -3.561], [0.0, 7.553, -3.561], [0.0, 1.259, -2.67], [0.0, 3.777, -2.67], [-2.518, 3.777, -2.67], [-2.518, 6.294, -2.67], [2.518, 3.777, -2.67], [2.518, 6.294, -2.67], [0.0, 6.294, -2.67], [0.0, 8.812, -2.67], [-3.777, 3.777, -1.78], [1.259, 1.259, -1.78], [-1.259, 1.259, -1.78], [-1.259, 3.777, -1.78], [-1.259, 6.294, -1.78], [3.777, 3.777, -1.78], [1.259, 3.777, -1.78], [1.259, 6.294, -1.78], [-3.777, 5.036, -0.89], [1.259, 2.518, -0.89], [-1.259, 2.518, -0.89], [-1.259, 5.036, -0.89], [-1.259, 7.553, -0.89], [3.777, 5.036, -0.89], [1.259, 5.036, -0.89], [1.259, 7.553, -0.89], [-2.518, 2.518, 0.0], [-2.518, 5.036, 0.0], [0.0, 0.0, 0.0], [0.0, 2.518, 0.0], [0.0, 5.036, 0.0], [0.0, 7.553, 0.0], [2.518, 2.518, 0.0], [2.518, 5.036, 0.0], [-2.518, 3.777, 0.89], [-2.518, 6.294, 0.89], [0.0, 1.259, 0.89], [0.0, 3.777, 0.89], [0.0, 6.294, 0.89], [0.0, 8.812, 0.89], [2.518, 3.777, 0.89], [2.518, 6.294, 0.89], [-1.259, 1.259, 1.78], [-1.259, 3.777, 1.78], [-3.777, 3.777, 1.78], [1.259, 1.259, 1.78], [1.259, 3.777, 1.78], [1.259, 6.294, 1.78], [-1.259, 6.294, 1.78], [3.777, 3.777, 1.78], [-1.259, 2.518, 2.67], [-1.259, 5.036, 2.67], [-3.777, 5.036, 2.67], [1.259, 2.518, 2.67], [1.259, 5.036, 2.67], [1.259, 7.553, 2.67], [-1.259, 7.553, 2.67], [3.777, 5.036, 2.67], [0.0, 0.0, 3.561], [0.0, 2.518, 3.561], [-2.518, 2.518, 3.561], [-2.518, 5.036, 3.561], [2.518, 2.518, 3.561], [2.518, 5.036, 3.561], [0.0, 5.036, 3.561], [0.0, 7.553, 3.561], [0.008, 6.294, 4.449], [0.009, 8.813, 4.448], [-2.529, 6.293, 4.446], [2.509, 6.294, 4.453], [0.008, 3.776, 4.45], [-2.526, 3.78, 4.449], [0.007, 1.259, 4.448], [2.51, 3.776, 4.451], [-1.261, 6.296, 5.292], [-1.258, 8.813, 5.293], [-1.26, 3.78, 5.297], [-1.259, 1.26, 5.296], [-3.775, 3.777, 5.388], [1.256, 6.294, 5.386], [1.256, 1.258, 5.389], [1.26, 3.777, 5.386], [-1.258, 7.554, 6.151], [-1.264, 5.036, 6.152], [3.777, 5.038, 6.15], [-1.254, 2.519, 6.155], [-3.774, 5.038, 6.317], [1.262, 7.553, 6.316], [1.257, 5.036, 6.316], [1.261, 2.522, 6.315], [-0.07, 7.558, 7.136], [-0.074, 5.032, 7.138], [-2.447, 7.553, 7.14], [4.965, 5.041, 7.134], [-2.449, 5.034, 7.143], [2.589, 5.042, 7.143], [-2.443, 2.518, 7.143], [-0.068, 2.517, 7.146], [-0.452, 6.293, 7.899], [-0.452, 8.82, 7.901], [-2.067, 6.294, 7.907], [2.973, 3.781, 7.908], [-2.062, 3.777, 7.916], [2.974, 6.3, 7.92], [-0.455, 3.774, 7.919], [-0.454, 1.258, 7.923], [0.026, 6.286, 9.22], [0.025, 8.819, 9.216], [2.503, 3.79, 9.23], [-2.534, 6.276, 9.225], [2.525, 6.305, 9.245], [0.0, 1.269, 9.24], [-2.514, 3.78, 9.246], [-0.004, 3.77, 9.243], [-1.229, 7.537, 11.151], [-1.334, 2.597, 11.393], [1.354, 2.277, 12.738], [4.028, 4.95, 12.751], [1.041, 8.347, 13.125], [-2.034, 5.268, 13.127], [1.148, 5.16, 13.765], [0.282, 0.998, 15.225], [-1.39, 7.703, 15.242], [-2.252, 3.527, 15.781], [0.728, 3.769, 16.574], [2.547, 5.587, 16.573], [0.46, 9.079, 17.716], [-2.762, 5.855, 17.718], [0.218, 6.098, 18.503], [-0.639, 1.92, 19.053], [2.726, 3.594, 19.064]]}, "structure_relaxed_in_r2scan": {"lattice_angstrom": [[5.035, 5.035, 0.0], [-5.035, 5.035, 0.0], [-1.084, -1.427, 35.033]], "species": ["La", "Ge", "Ge", "Ge", "Ge", "La", "La", "F", "F", "F", "F", "F", "F", "F", "F", "C", "C", "C", "C", "C", "C", "C", "C", "C", "C", "C", "C", "C", "C", "C", "C", "C", "C", "C", "C", "C", "C", "C", "C", "C", "C", "C", "C", "C", "C", "C", "C", "C", "C", "C", "C", "C", "C", "C", "C", "C", "C", "C", "C", "C", "C", "C", "C", "C", "C", "C", "C", "C", "C", "C", "C", "C", "C", "C", "C", "C", "C", "C", "C", "C", "C", "C", "C", "C", "C", "C", "C", "C", "C", "C", "C", "C", "C", "C", "C", "C", "C", "C", "C", "C", "C", "C", "C", "C", "C", "C", "C", "C", "C", "C", "C", "C", "C", "C", "C", "C", "C", "C", "C", "C", "C", "C", "C", "C", "C", "C", "C", "C", "C", "C", "C", "C", "C", "C", "C", "C", "C", "C", "C", "C", "C", "C", "C", "C", "C", "C", "C", "C", "C", "C", "C", "C", "C", "C", "C", "C", "C", "C", "C", "C", "C", "C", "C", "C", "C", "C", "C", "F", "F", "F", "F", "F", "F", "F", "F", "La", "La", "Ge", "Ge", "Ge", "Ge", "La", "La", "La", "La", "Ge", "Ge", "Ge", "Ge", "La", "La", "La"], "cartesian_positions_angstrom": [[-2.348, 6.151, -14.22], [-2.184, 2.895, -13.575], [0.902, 5.983, -13.567], [2.405, 3.922, -12.929], [-0.138, 1.385, -12.924], [0.19, 8.648, -12.014], [-0.096, 3.889, -11.505], [3.776, 5.053, -9.214], [-1.255, 7.56, -9.207], [-3.78, 5.047, -9.216], [1.257, 7.562, -9.211], [-1.26, 2.52, -9.209], [1.252, 2.517, -9.208], [1.258, 5.041, -9.206], [-1.262, 5.05, -9.208], [3.777, 4.583, -7.931], [-1.26, 8.017, -7.916], [-3.78, 4.58, -7.924], [1.255, 8.02, -7.911], [1.26, 2.978, -7.912], [1.26, 4.574, -7.91], [-1.259, 2.983, -7.908], [-1.261, 4.575, -7.902], [2.518, 2.598, -7.13], [2.52, 4.955, -7.134], [-0.002, 9.99, -7.135], [-0.002, 7.634, -7.129], [-2.52, 2.599, -7.13], [0.0, 2.599, -7.128], [-2.521, 4.954, -7.131], [-0.0, 4.953, -7.127], [2.518, 6.293, -6.319], [-0.001, 1.257, -6.32], [-2.52, 6.293, -6.318], [0.001, 6.293, -6.317], [2.518, 3.779, -6.145], [-0.001, 8.815, -6.145], [-0.001, 3.775, -6.14], [-2.52, 3.776, -6.143], [3.776, 6.295, -5.393], [-3.779, 6.295, -5.392], [-1.259, 6.295, -5.393], [1.261, 6.294, -5.392], [1.26, 3.775, -5.295], [-1.26, 8.812, -5.296], [-1.26, 3.776, -5.294], [1.256, 8.811, -5.295], [1.259, 5.043, -4.451], [3.776, 5.045, -4.451], [-3.777, 5.043, -4.452], [-1.259, 5.044, -4.451], [-1.259, 2.508, -4.451], [-1.259, 7.545, -4.452], [1.259, 2.509, -4.451], [1.258, 7.544, -4.451], [0.0, 0.0, -3.561], [0.0, 2.518, -3.561], [-2.518, 2.518, -3.561], [-2.518, 5.036, -3.561], [2.518, 2.518, -3.561], [2.518, 5.036, -3.561], [0.0, 5.036, -3.561], [0.0, 7.553, -3.561], [0.0, 1.259, -2.67], [0.0, 3.777, -2.67], [-2.518, 3.777, -2.67], [-2.518, 6.294, -2.67], [2.518, 3.777, -2.67], [2.518, 6.294, -2.67], [0.0, 6.294, -2.67], [0.0, 8.812, -2.67], [-3.777, 3.777, -1.78], [1.259, 1.259, -1.78], [-1.259, 1.259, -1.78], [-1.259, 3.777, -1.78], [-1.259, 6.294, -1.78], [3.777, 3.777, -1.78], [1.259, 3.777, -1.78], [1.259, 6.294, -1.78], [-3.777, 5.036, -0.89], [1.259, 2.518, -0.89], [-1.259, 2.518, -0.89], [-1.259, 5.036, -0.89], [-1.259, 7.553, -0.89], [3.777, 5.036, -0.89], [1.259, 5.036, -0.89], [1.259, 7.553, -0.89], [-2.518, 2.518, 0.0], [-2.518, 5.036, 0.0], [0.0, 0.0, 0.0], [0.0, 2.518, 0.0], [0.0, 5.036, 0.0], [0.0, 7.553, 0.0], [2.518, 2.518, 0.0], [2.518, 5.036, 0.0], [-2.518, 3.777, 0.89], [-2.518, 6.294, 0.89], [0.0, 1.259, 0.89], [0.0, 3.777, 0.89], [0.0, 6.294, 0.89], [0.0, 8.812, 0.89], [2.518, 3.777, 0.89], [2.518, 6.294, 0.89], [-1.259, 1.259, 1.78], [-1.259, 3.777, 1.78], [-3.777, 3.777, 1.78], [1.259, 1.259, 1.78], [1.259, 3.777, 1.78], [1.259, 6.294, 1.78], [-1.259, 6.294, 1.78], [3.777, 3.777, 1.78], [-1.259, 2.518, 2.67], [-1.259, 5.036, 2.67], [-3.777, 5.036, 2.67], [1.259, 2.518, 2.67], [1.259, 5.036, 2.67], [1.259, 7.553, 2.67], [-1.259, 7.553, 2.67], [3.777, 5.036, 2.67], [0.0, 0.0, 3.561], [0.0, 2.518, 3.561], [-2.518, 2.518, 3.561], [-2.518, 5.036, 3.561], [2.518, 2.518, 3.561], [2.518, 5.036, 3.561], [0.0, 5.036, 3.561], [0.0, 7.553, 3.561], [0.008, 6.294, 4.45], [0.007, 8.812, 4.451], [-2.527, 6.294, 4.45], [2.509, 6.294, 4.451], [0.009, 3.776, 4.452], [-2.525, 3.775, 4.451], [0.01, 1.258, 4.452], [2.507, 3.778, 4.45], [-1.259, 6.294, 5.292], [-1.261, 8.813, 5.294], [-1.259, 3.774, 5.296], [-1.259, 1.257, 5.296], [-3.776, 3.778, 5.389], [1.26, 6.297, 5.391], [1.261, 1.256, 5.393], [1.26, 3.776, 5.394], [-1.26, 7.554, 6.142], [-1.258, 5.034, 6.142], [3.778, 5.035, 6.146], [-1.259, 2.516, 6.145], [-3.778, 5.033, 6.32], [1.258, 7.556, 6.317], [1.258, 5.036, 6.317], [1.256, 2.516, 6.319], [-0.082, 7.552, 7.126], [-0.082, 5.033, 7.128], [-2.437, 7.553, 7.127], [4.954, 5.035, 7.135], [-2.434, 5.032, 7.129], [2.598, 5.037, 7.133], [-2.436, 2.516, 7.133], [-0.084, 2.518, 7.133], [-0.46, 6.292, 7.898], [-0.459, 8.811, 7.912], [-2.049, 6.293, 7.905], [2.984, 3.775, 7.913], [-2.054, 3.774, 7.916], [2.98, 6.294, 7.921], [-0.46, 3.774, 7.921], [-0.456, 1.259, 7.926], [0.028, 6.285, 9.202], [0.015, 8.808, 9.208], [2.528, 3.769, 9.21], [-2.511, 6.292, 9.208], [2.528, 6.302, 9.217], [0.012, 1.257, 9.212], [-2.513, 3.777, 9.214], [0.005, 3.777, 9.216], [-1.099, 7.417, 11.458], [-1.364, 2.652, 11.935], [1.431, 2.322, 12.865], [3.986, 4.883, 12.871], [1.019, 8.399, 13.498], [-2.079, 5.302, 13.504], [1.186, 5.14, 14.153], [0.168, 1.118, 15.305], [-1.437, 7.755, 15.519], [-2.354, 3.636, 16.16], [0.77, 3.706, 16.982], [2.618, 5.546, 16.985], [0.186, 9.322, 17.982], [-3.006, 6.136, 17.981], [0.112, 6.205, 18.797], [-0.81, 2.094, 19.445], [2.629, 3.692, 19.672]]}}], "notes_on_the_results": {"notes": ["at electron barriers under 0.36 eV the Fermi level is inside r²SCAN's own conduction band, whose electrons may hold the barrier up"]}, "run_times": ["structure search with the learned potential PET-MAD (192 atoms): 2,234 s on 16 vCPUs (AMD EPYC).", "r²SCAN relaxation in our DFT code (192 atoms): 329 s on 16 vCPUs (AMD EPYC).", "r²SCAN single point in our DFT code (192 atoms): 362 s on 16 vCPUs (AMD EPYC)."]}